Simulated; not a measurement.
{"formula": "Lu", "space_group": "P6_3/mmc", "property": "the elastic constants, and the bulk, shear and Young's moduli", "method": {"name": "small strains, starting from the crystal as relaxed in rVV10", "program": "VASP 6.6.1", "run_in": "rVV10", "as_run": ["VASP strained the relaxed crystal, in rVV10."], "in_general": "The cell is strained slightly along each independent direction, its atoms are relaxed, and the elastic constants are read from the stresses, in the ground state's own method and magnetic order. The moduli are Hill's means for a dense polycrystal at 0 K. They say how a perfect crystal gives at first, and nothing of when it yields or breaks. Our DFT code, VASP or ABINIT gives the forces and stresses, and our own scripts fit the constants to them. Outside our DFT code they also relax the atoms, and they correct VASP's stress for its cutoff."}, "notes": ["VASP strained the relaxed crystal, in rVV10."], "values": {"bulk_modulus_in_GPa": 51, "shear_modulus_in_GPa": 33, "Young's_modulus_in_GPa": 82}, "structure": {"cell": {"a": 3.491, "c": 5.441}, "sites": [["Lu", "2c", "1/3", "2/3", 0.25]], "relaxed_in": "rVV10", "starting_structure": "a measured one from the Crystallography Open Database"}, "notes_on_the_results": {"notes": ["Elastic constants in GPa (atoms relaxed under strains of about 2%, x along a and y in the plane of a and b): C₁₁ = 96.5, C₁₂ = 31.6, C₁₃ = 24.5, C₃₃ = 101, C₄₄ = 31.7.", "A polycrystal, by Hill's mean: bulk modulus 50.5 GPa, shear modulus 33.3 GPa, Young's modulus 81.9 GPa, Poisson's ratio 0.23."]}, "run_times": {"this_calculation": ["The learned potential PET-OMat, finite-difference Hessian to precondition DFT's relaxation, 4 runs (2 atoms): 1 to 13 s each on 4 vCPUs (Intel Xeon), summing to 26 s.", "VASP, rVV10 relaxation in a fixed cell for the elastic constants, 4 runs (2 atoms, 7,935 k-points): from 98 s (1 step) to 16 min (3 steps) on 16 vCPUs, summing to 32 min.", "Together these used 8.6 vCPU-hours."]}}